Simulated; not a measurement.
{"formula": "PrLuSe3", "space_group": "Cmcm", "property": "Bader charges", "method": {"name": "r²SCAN+rVV10, with Bader's analysis of the density", "program": "our DFT code", "known_error": "In our tests on ten compounds of lanthanides with 4f in the core, our DFT code's charge on the lanthanide was 0.03 to 0.08 e higher than VASP's, and no other element's differed by more."}, "notes": ["A Bader charge is not an oxidation state: in a salt it's usually smaller, and in an alloy it also counts how the atoms share the space.", "Our own script averages the atoms' charges, and gives any maximum of the density on a bond between two like atoms of a non-metal or metalloid to those atoms.", "The remaining notes are on the crystal's structure and ground state.", "Pr is calculated as trivalent, with its 4f electrons held in the core, so their moment and levels are left out. Its PAW file is pslibrary's, regenerated with an added f projector that was set by agreement with VASP."], "caution": "The crystal's structure or ground state is in some doubt; see the notes after the results.", "values": {"mean_charges_e": {"Pr": 1.89, "Lu": 1.91, "Se": -1.27}, "mean_basin_volumes_Å3": {"Pr": 20.3, "Lu": 14.3, "Se": 31.8}}, "structure": {"cell": {"a": 4.02, "b": 13.026, "c": 9.926}, "sites": [["Pr", "4c", 0, 0.2522, 0.25], ["Lu", "4a", 0, 0, 0], ["Se", "4c", 0, 0.9163, 0.25], ["Se", "8f", 0, 0.3573, 0.5613]], "relaxed_in": "r²SCAN+rVV10", "starting_structure": "a measured one from the Crystallography Open Database"}, "ground_state": {"method": "r²SCAN+rVV10", "program": "our DFT code", "energy_above_hull_meV_per_atom": 0, "magnetic_order_without_4f_moments": "none"}, "notes_on_the_results": {"notes": ["The remaining notes are on the crystal's structure and ground state.", "Learned potentials relaxed some other structures of this formula and put them higher, and DFT didn't calculate them, so one may still be lower.", "At its size, the gap in r²SCAN+rVV10 is typically 20 to 40% too narrow, by our tests, and can be under half the real one."]}, "run_times": {"this_property": ["Our DFT code, r²SCAN+rVV10 single point with Bader charges (10 atoms, 162 k-points): 43 s on 4 vCPUs (AMD EPYC)."]}}